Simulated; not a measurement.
{"what": "Decomposition of Zn(C2H5)(acac) in the gas", "formula": "ZnC7H12O2", "abbreviations": {"acac": "acetylacetonate, C5H7O2"}, "about": "The first step by which one uncharged molecule falls into two, in the gas, which competes with atomic layer deposition. Routes of several steps, chains of radicals, reactions between molecules and those on surfaces weren't searched, and any of them can be far faster. The molecule is a precursor, a co-reactant or a possible by-product of a cycle that deposits a conductor, and may never have been made. Formulas show which atoms are joined, and no multiple bonds.", "method": {"program": "The DFT code, in Gaussian basis sets, with all electrons and scalar relativity (X2C), but for the values that are marked as in plane waves.", "search": "The learned potential OrbMol-v2 searched each species' shapes, conformers and spins. It also ranked the breaking of every bond outside a ring, and the usual eliminations, in which an atom or group moves through a ring of up to six to another that then leaves. It sought the saddles of up to six with low products. DFT followed the loss of each ligand from a metal, and what the potential found likeliest of the rest. Retro-ene steps, those that break two bonds of a ring, and most within one alkyl group weren't searched.", "structures": "The lowest few forms of each low spin, and the saddles, were relaxed in PBE0-D3(BJ), which also gave the harmonic vibrations. That used x2c-TZVPPall on C and H, and the energies' basis on other atoms.", "energies": "Single points on those structures, each with a search for lower electronic states, in x2c-TZVPPall (quadruple zeta from K on) with added diffuse functions, and with no counterpoise correction. Open shells are unrestricted, and so is a singlet where that lowers it. Each species has the spin that is lowest in ωB97M-V, which is the main method, and a saddle has the molecule's. ωB97M(2) is a double hybrid, which can fail badly for a partly filled d shell.", "CCSD(T)": "On restricted Hartree–Fock orbitals, in x2c-TZVPPall, plus MP2's change on going to x2c-QZVPPall with added diffuse functions. Hf to Hg instead have cc-pwCVTZ-PP and cc-pwCVQZ-PP, with core potentials. The valence is correlated, with any shells just under it. It isn't extrapolated to a complete basis.", "plane_waves": "Four functionals that are used on metals' surfaces are shown for comparison, and enter no rate. They are PAW single points on the same structures and spins, with 10 Å or more between periodic images, and cutoffs centred on 510 or 570 eV. RPBE has no dispersion, and optB88-vdW is close kin to rev-vdW-DF2, so their agreement shows little.", "thermal_terms": "An ideal gas of rigid rotors with unscaled harmonic vibrations, in one conformer. The entropy of modes under about 100 cm⁻¹ is damped by Grimme's formula. All the methods share these terms, and the spin–orbit shift.", "charges_and_bond_orders": "Intrinsic charges come from the DFT code's own form of intrinsic atomic orbitals, and bond orders are Wiberg–Mayer indices in similar orbitals.", "rates": "A channel with a saddle has transition-state theory's rate, with no tunnelling. One without is a rough ceiling, as no path was calculated: the equilibrium constant, times the rate at which its products would rejoin at every collision of hard spheres 5 Å across. That ceiling and kT/h cap every channel. A barrier to rejoining, a change of spin or the need to line up can make the real rate lower by powers of ten. Each is then slowed to 100 Pa of N2 by Lindemann and Hinshelwood's formula, with strong collisions and harmonic states. They're forward rates alone, and an error of 10 kJ/mol changes one 8-fold at 300 °C. The shared entropies' error can be tenfold too, and isn't in the spread."}, "check_against_measurements": "On 36 measured main-group bond enthalpies (nearly all to H, halogens or alkyls, and none of them to Ga or In), ωB97M-V is off by a mean of 10 kJ/mol (3.1%), and passes the marks that were set beforehand. A check on 9 measured activation energies (of β-hydride elimination from alkyls of B, Al and Ga, and of the decay of SiH4, Si2H6 and GeH4) missed its marks, as only 5 gave a saddle in PBE0. With ωB97M-V added for such saddles, 9 of the same cases give one, and ωB97M-V is off by a mean of 10 kJ/mol (6.3%), and most on Si2H6, whose saddle lies under its products. Its changes between like molecules are 83% off, and too few are clear for a verdict. Bonds like this one missed the check: ωB97M-V puts the first bonds of ZnEt2, CdMe2 and HgMe2 15 to 26% over their measured values, and CCSD(T) is high too. Against 5 measured rates of silanes' and aluminium alkyls' eliminations at high pressure, the rates were off by a mean factor of 18.1 in ωB97M-V, 19.8 in PBE0-D3(BJ) and 86.0 in r²SCAN-D4. As free-energy barriers, in ωB97M-V, 8 differences between them of over 0.2 eV (0.68 on average) were 29% off, and 100% had the right sign. So ωB97M-V missed our pass mark (tenfold, with differences under 50% off and 85% right in sign). No transition metal's rate was checked, nor the slowing at low pressure.", "searched": {"starts_of_the_molecule": 36, "channels_ranked_by_the_learned_potential": 15, "saddles_sought": 5, "saddles_that_it_found": 5}, "channels": [{"reaction": "Zn(C2H5)(acac) → Zn(acac) + C2H5", "how": "a ligand leaves the metal", "products_less_the_molecule": {"enthalpy_at_298_K_kJ_per_mol": {"ωB97M-V": 287.2, "PBE0-D3(BJ)": 272.7, "r²SCAN-D4": 261.4, "ωB97M(2)": 288.0, "CCSD(T)": 295.1}, "agreement": "They agree on its sign, and span 34 kJ/mol, or 12% of ωB97M-V's.", "the_same_in_plane_waves": {"rev-vdW-DF2": 272.8, "r²SCAN+rVV10": 262.5, "optB88-vdW": 270.0, "RPBE": 246.2}, "PBE0-D3(BJ)_entropy_at_298_K_and_1_bar_J_per_mol_K": 180}, "ceiling_on_the_forward_rate_at_300_°C": {"log10_per_s_in_100_Pa_of_N2": {"ωB97M-V": -6.7, "PBE0-D3(BJ)": -5.4, "r²SCAN-D4": -4.3, "ωB97M(2)": -6.8, "CCSD(T)": -7.4}, "in_ωB97M-V": {"at_high_pressure": {"log10_per_s": -6.7, "Arrhenius_energy_kJ_per_mol": 288, "log10_of_the_prefactor_per_s": 19.6}, "log10_of_the_share_of_10_Pa_of_this_reactant_that_this_step_alone_would_split_at_equilibrium": -6.3}}}, {"reaction": "Zn(C2H5)(acac) → ZnH(acac) + C2H4", "how": "H moves from C to Zn through a ring of 4 atoms, and the bond between that Zn and C breaks", "products_less_the_molecule": {"enthalpy_at_298_K_kJ_per_mol": {"ωB97M-V": 95.6, "PBE0-D3(BJ)": 110.9, "r²SCAN-D4": 101.8, "ωB97M(2)": 99.4, "CCSD(T)": 99.6}, "agreement": "They agree on its sign, and span 15 kJ/mol, or 16% of ωB97M-V's.", "the_same_in_plane_waves": {"rev-vdW-DF2": 92.5, "r²SCAN+rVV10": 103.7, "optB88-vdW": 90.9, "RPBE": 79.5}, "PBE0-D3(BJ)_entropy_at_298_K_and_1_bar_J_per_mol_K": 143}, "saddle": {"notes": "It's the lowest of 24 tries with the learned potential, refined in PBE0-D3(BJ). It was followed downhill to both sides in PBE0-D3(BJ).", "over_the_molecule": {"enthalpy_at_298_K_kJ_per_mol": {"ωB97M-V": 198.3, "PBE0-D3(BJ)": 195.1, "r²SCAN-D4": 182.1, "ωB97M(2)": 199.2, "CCSD(T)": 195.9}, "agreement": "They agree on its sign, and span 17 kJ/mol, or 9% of ωB97M-V's.", "the_same_in_plane_waves": {"rev-vdW-DF2": 185.2, "r²SCAN+rVV10": 181.6, "optB88-vdW": 187.6, "RPBE": 194.4}, "PBE0-D3(BJ)_entropy_at_298_K_and_1_bar_J_per_mol_K": -19}, "in_PBE0-D3(BJ)": {"imaginary_wavenumber_cm⁻¹": 809, "breaking": [{"bond": "C–H", "length_Å": 1.665, "PBE0_order": 0.44}, {"bond": "Zn–C", "length_Å": 2.096, "PBE0_order": 0.18}], "forming": [{"bond": "Zn–H", "length_Å": 1.671, "PBE0_order": 0.14}], "atoms_Å": "Zn 0.000 0.000 0.000; C 1.107 -1.496 0.963; H 0.669 -1.686 1.934; H 2.155 -1.232 0.932; C 0.512 -2.080 -0.184; H -0.439 -1.121 -1.159; H -0.333 -2.748 -0.068; H 1.123 -2.303 -1.049; C -2.735 2.652 1.739; H -2.791 3.738 1.743; H -2.677 2.286 2.766; H -3.648 2.241 1.304; C -1.555 2.137 0.970; O -1.445 0.876 0.940; C -0.690 3.056 0.364; H -0.927 4.102 0.487; C 0.454 2.752 -0.384; C 1.265 3.876 -0.956; H 0.854 4.854 -0.716; H 1.319 3.758 -2.040; H 2.286 3.806 -0.575; O 0.894 1.591 -0.637"}}, "forward_rate_at_300_°C": {"log10_per_s_in_100_Pa_of_N2": {"ωB97M-V": -5.9, "PBE0-D3(BJ)": -5.6, "r²SCAN-D4": -4.4, "ωB97M(2)": -6.0, "CCSD(T)": -5.7}, "in_ωB97M-V": {"at_high_pressure": {"log10_per_s": -5.9, "Arrhenius_energy_kJ_per_mol": 205, "log10_of_the_prefactor_per_s": 12.8}, "log10_of_the_share_of_10_Pa_of_this_reactant_that_this_step_alone_would_split_at_equilibrium": 0.0}}}, {"reaction": "Zn(C2H5)(acac) → Zn(C2H5)(CH3) + CH3C(O)CHCO", "how": "C moves from C to Zn, in a form in which a ligand has partly or wholly let go of the metal", "products_less_the_molecule": {"enthalpy_at_298_K_kJ_per_mol": {"ωB97M-V": 225.5, "PBE0-D3(BJ)": 231.0, "r²SCAN-D4": 225.2, "ωB97M(2)": 225.4, "CCSD(T)": 229.1}, "agreement": "They agree on its sign, and span 6 kJ/mol, or 3% of ωB97M-V's.", "the_same_in_plane_waves": {"rev-vdW-DF2": 204.6, "r²SCAN+rVV10": 228.6, "optB88-vdW": 205.4, "RPBE": 154.3}, "PBE0-D3(BJ)_entropy_at_298_K_and_1_bar_J_per_mol_K": 203}, "saddle": {"notes": "It's the lowest of 24 tries with the learned potential, refined in PBE0-D3(BJ). Only the potential's own saddle, which lies close by, was followed downhill to both sides. At the saddle these bonds of the molecule are already open: Zn–O (3.30 Å). So it may join an isomer of the molecule to a complex of the products. The opening's own barrier wasn't calculated, which makes the rate a ceiling for this route, and another molecule's saddle may be of another kind.", "over_the_molecule": {"enthalpy_at_298_K_kJ_per_mol": {"ωB97M-V": 245.0, "PBE0-D3(BJ)": 242.5, "r²SCAN-D4": 222.4, "ωB97M(2)": 243.4, "CCSD(T)": 242.5}, "agreement": "They agree on its sign, and span 23 kJ/mol, or 9% of ωB97M-V's.", "the_same_in_plane_waves": {"rev-vdW-DF2": 213.0, "r²SCAN+rVV10": 222.8, "optB88-vdW": 211.0, "RPBE": 208.9}, "PBE0-D3(BJ)_entropy_at_298_K_and_1_bar_J_per_mol_K": 9}, "in_PBE0-D3(BJ)": {"imaginary_wavenumber_cm⁻¹": 216, "breaking": [{"bond": "C–C", "length_Å": 2.338, "PBE0_order": 0.29}, {"bond": "Zn–O", "length_Å": 2.102, "PBE0_order": 0.1}], "forming": [{"bond": "Zn–C", "length_Å": 2.019, "PBE0_order": 0.33}], "atoms_Å": "Zn 0.000 0.000 0.000; C 0.550 -1.812 -0.455; H -0.310 -2.485 -0.385; H 1.257 -2.154 0.309; C 1.191 -1.911 -1.837; H 0.496 -1.619 -2.629; H 1.526 -2.928 -2.066; H 2.062 -1.257 -1.924; C -1.083 1.398 0.974; H -1.143 2.466 0.769; H -0.378 1.310 1.818; H -2.061 1.025 1.270; C -1.632 1.572 -1.291; O -2.766 1.341 -1.204; C -0.590 2.078 -2.006; H -0.921 2.546 -2.927; C 0.799 2.084 -1.696; C 1.680 2.953 -2.543; H 1.200 3.262 -3.470; H 2.611 2.429 -2.756; H 1.929 3.849 -1.968; O 1.328 1.427 -0.786"}}, "ceiling_on_the_forward_rate_at_300_°C": {"log10_per_s_in_100_Pa_of_N2": {"ωB97M-V": -8.7, "PBE0-D3(BJ)": -8.5, "r²SCAN-D4": -6.7, "ωB97M(2)": -8.6, "CCSD(T)": -8.5}, "in_ωB97M-V": {"at_high_pressure": {"log10_per_s": -8.7, "Arrhenius_energy_kJ_per_mol": 251, "log10_of_the_prefactor_per_s": 14.1}, "log10_of_the_share_of_10_Pa_of_this_reactant_that_this_step_alone_would_split_at_equilibrium": -2.9}}}, {"reaction": "Zn(C2H5)(acac) → Zn(C2H5) + acac", "how": "a ligand leaves the metal", "products_less_the_molecule": {"enthalpy_at_298_K_kJ_per_mol": {"ωB97M-V": 403.4, "PBE0-D3(BJ)": 391.5, "r²SCAN-D4": 394.5, "ωB97M(2)": 412.3, "CCSD(T)": 419.3}, "agreement": "They agree on its sign, and span 28 kJ/mol, or 7% of ωB97M-V's.", "the_same_in_plane_waves": {"rev-vdW-DF2": 375.8, "r²SCAN+rVV10": 397.2, "optB88-vdW": 373.1, "RPBE": 331.6}, "PBE0-D3(BJ)_entropy_at_298_K_and_1_bar_J_per_mol_K": 197}, "ceiling_on_the_forward_rate_at_300_°C": {"log10_per_s_in_100_Pa_of_N2": {"ωB97M-V": -16.5, "PBE0-D3(BJ)": -15.4, "r²SCAN-D4": -15.7, "ωB97M(2)": -17.3, "CCSD(T)": -17.9}, "in_ωB97M-V": {"at_high_pressure": {"log10_per_s": -16.5, "Arrhenius_energy_kJ_per_mol": 405, "log10_of_the_prefactor_per_s": 20.4}, "log10_of_the_share_of_10_Pa_of_this_reactant_that_this_step_alone_would_split_at_equilibrium": -11.1}}}], "these_channels_together": {"conditions": "10 Pa of the vapour in 100 Pa of N2. In ωB97M-V at 300 °C the fastest is Zn(C2H5)(acac) → ZnH(acac) + C2H4, which has the rate of its saddle. It's for single molecules, with no oligomer counted.", "fastest_of_them_at_300_°C": {"ωB97M-V": "Zn(C2H5)(acac) → ZnH(acac) + C2H4", "PBE0-D3(BJ)": "Zn(C2H5)(acac) → Zn(acac) + C2H5", "r²SCAN-D4": "Zn(C2H5)(acac) → Zn(acac) + C2H5", "ωB97M(2)": "Zn(C2H5)(acac) → ZnH(acac) + C2H4", "CCSD(T)": "Zn(C2H5)(acac) → ZnH(acac) + C2H4"}, "log10_of_the_forward_rate_per_s": {"100 °C": {"ωB97M-V": -15.8, "PBE0-D3(BJ)": -15.4, "r²SCAN-D4": -13.5, "ωB97M(2)": -15.9, "CCSD(T)": -15.5}, "200 °C": {"ωB97M-V": -9.8, "PBE0-D3(BJ)": -9.4, "r²SCAN-D4": -8.0, "ωB97M(2)": -9.9, "CCSD(T)": -9.5}, "300 °C": {"ωB97M-V": -5.8, "PBE0-D3(BJ)": -5.2, "r²SCAN-D4": -4.1, "ωB97M(2)": -5.9, "CCSD(T)": -5.6}, "400 °C": {"ωB97M-V": -2.6, "PBE0-D3(BJ)": -1.6, "r²SCAN-D4": -0.7, "ωB97M(2)": -2.7, "CCSD(T)": -2.8}}, "spread_across_methods_in_powers_of_ten": {"100 °C": 2.4, "200 °C": 1.9, "300 °C": 1.8, "400 °C": 2.0}, "°C_at_which_the_forward_rate_reaches_0.01_per_s": {"ωB97M-V": 420, "PBE0-D3(BJ)": 390, "r²SCAN-D4": 360, "ωB97M(2)": 420, "CCSD(T)": 430}, "°C_at_which_Zn(C2H5)(acac) → ZnH(acac) + C2H4_alone_would_split_1%_of_10_Pa_of_its_reactant_at_equilibrium": {"ωB97M-V": 50, "PBE0-D3(BJ)": 100, "r²SCAN-D4": 70, "ωB97M(2)": 60, "CCSD(T)": 60}}, "species": [{"species": "Zn(C2H5)(acac)", "spin_in_ωB97M-V": "singlet", "in_PBE0-D3(BJ)": {"ligands": [{"ligand": "C2H5", "count": 1, "distances_Å": {"Zn–C": [1.941]}, "summed_bond_order": 0.65, "intrinsic_charge_e": -0.55}, {"ligand": "acac", "count": 1, "distances_Å": {"Zn–O": [1.943, 1.953]}, "summed_bond_order": 0.37, "intrinsic_charge_e": -0.79}], "centre's_charge_e": {"intrinsic": 1.33, "Bader": 1.07}, "dipole_moment_D": 2.96, "highest_filled_level_eV": -6.92, "orbital_gap_eV": 5.54, "zero_point_energy_kJ_per_mol": 465.3, "entropy_at_298_K_J_per_mol_K": 476, "atoms_Å": "Zn 0.000 0.000 0.000; C 0.569 -1.854 0.078; H -0.228 -2.467 -0.355; H 0.620 -2.147 1.131; C 1.896 -2.149 -0.616; H 1.866 -1.893 -1.678; H 2.168 -3.207 -0.548; H 2.719 -1.577 -0.179; C -2.865 2.835 1.267; H -2.989 3.901 1.088; H -2.778 2.652 2.339; H -3.754 2.302 0.923; C -1.661 2.270 0.576; O -1.466 1.029 0.753; C -0.856 3.115 -0.193; H -1.143 4.155 -0.255; C 0.291 2.721 -0.889; C 1.055 3.741 -1.677; H 0.620 4.736 -1.609; H 1.088 3.429 -2.723; H 2.086 3.768 -1.320; O 0.763 1.545 -0.919"}}, {"species": "Zn(acac)", "spin_in_ωB97M-V": "doublet", "in_PBE0-D3(BJ)": {"ligands": [{"ligand": "acac", "count": 1, "distances_Å": {"Zn–O": [1.966, 1.966]}, "summed_bond_order": 0.4, "intrinsic_charge_e": -0.85}], "centre's_charge_e": {"intrinsic": 0.85, "Bader": 0.7}, "atoms_Å": "Zn 0.000 0.000 0.000; C 1.593 3.920 -0.184; H 1.803 4.044 0.880; H 0.661 4.451 -0.388; H 2.398 4.360 -0.768; C 1.396 2.462 -0.475; O 0.470 1.900 0.186; C 2.220 1.845 -1.423; H 2.965 2.465 -1.901; C 2.169 0.502 -1.811; C 3.133 0.011 -2.849; H 3.718 -0.810 -2.429; H 2.571 -0.396 -3.691; H 3.804 0.791 -3.202; O 1.367 -0.373 -1.363"}}, {"species": "C2H5", "spin_in_ωB97M-V": "doublet", "in_PBE0-D3(BJ)": {"bond_lengths_Å": {"C–H": [1.08, 1.09, 1.1], "C–C": [1.48]}, "atoms_Å": "C 0.000 0.000 0.000; H -0.534 0.409 0.847; H -0.582 -0.301 -0.861; C 1.445 -0.302 0.085; H 1.968 0.394 0.744; H 1.925 -0.270 -0.895; H 1.629 -1.309 0.488"}}, {"species": "Zn(C2H5)", "spin_in_ωB97M-V": "doublet", "in_PBE0-D3(BJ)": {"ligands": [{"ligand": "C2H5", "count": 1, "distances_Å": {"Zn–C": [2.042]}, "summed_bond_order": 0.61, "intrinsic_charge_e": -0.51}], "centre's_charge_e": {"intrinsic": 0.52, "Bader": 0.28}, "atoms_Å": "Zn 0.000 0.000 0.000; C -0.171 -2.029 -0.160; H -1.070 -2.187 -0.761; H -0.374 -2.373 0.857; C 1.054 -2.689 -0.763; H 1.260 -2.327 -1.773; H 0.928 -3.775 -0.834; H 1.951 -2.511 -0.166"}}, {"species": "acac", "spin_in_ωB97M-V": "doublet", "in_PBE0-D3(BJ)": {"bond_lengths_Å": {"C–H": [1.08, 1.09], "C–C": [1.46, 1.5], "C–O": [1.22]}, "atoms_Å": "C 0.000 0.000 0.000; H -0.935 0.480 0.280; H 0.037 -1.022 0.381; H 0.848 0.515 0.453; C 0.118 0.008 -1.492; O -0.749 0.499 -2.202; C 1.276 -0.571 -2.166; H 1.235 -0.497 -3.248; C 2.431 -1.211 -1.556; C 3.485 -1.723 -2.500; H 3.055 -2.457 -3.186; H 4.295 -2.178 -1.937; H 3.875 -0.906 -3.112; O 2.542 -1.328 -0.346"}}, {"species": "ZnH(acac)", "spin_in_ωB97M-V": "singlet", "in_PBE0-D3(BJ)": {"ligands": [{"ligand": "acac", "count": 1, "distances_Å": {"Zn–O": [1.937, 1.937]}, "summed_bond_order": 0.36, "intrinsic_charge_e": -0.79}, {"ligand": "H", "count": 1, "distances_Å": {"Zn–H": [1.517]}, "summed_bond_order": 0.66, "intrinsic_charge_e": -0.49}], "centre's_charge_e": {"intrinsic": 1.27, "Bader": 1.03}, "atoms_Å": "Zn 0.000 0.000 0.000; C -1.306 2.589 -3.061; H -1.166 1.897 -3.893; H -2.218 3.162 -3.212; H -0.448 3.265 -3.061; C -1.316 1.817 -1.778; O -0.286 1.107 -1.564; C -2.417 1.923 -0.924; H -3.228 2.566 -1.234; C -2.552 1.261 0.300; C -3.792 1.470 1.114; H -4.492 2.155 0.641; H -3.512 1.853 2.097; H -4.278 0.506 1.275; O -1.697 0.472 0.807; H 1.136 -0.905 0.435"}}, {"species": "C2H4", "spin_in_ωB97M-V": "singlet", "in_PBE0-D3(BJ)": {"bond_lengths_Å": {"C–H": [1.08], "C–C": [1.32]}, "atoms_Å": "C 0.000 0.000 0.000; H 0.339 -0.491 0.905; H 0.673 0.726 -0.442; C -1.177 -0.274 -0.539; H -1.516 0.216 -1.444; H -1.849 -1.000 -0.097"}}, {"species": "Zn(C2H5)(CH3)", "spin_in_ωB97M-V": "singlet", "in_PBE0-D3(BJ)": {"ligands": [{"ligand": "C2H5", "count": 1, "distances_Å": {"Zn–C": [1.939]}, "summed_bond_order": 0.55, "intrinsic_charge_e": -0.57}, {"ligand": "CH3", "count": 1, "distances_Å": {"Zn–C": [1.929]}, "summed_bond_order": 0.55, "intrinsic_charge_e": -0.59}], "centre's_charge_e": {"intrinsic": 1.16, "Bader": 0.81}, "atoms_Å": "Zn 0.000 0.000 0.000; C -1.781 0.298 -0.706; H -2.364 -0.618 -0.559; H -2.268 1.055 -0.082; C -1.838 0.719 -2.175; H -2.866 0.873 -2.517; H -1.301 1.654 -2.352; H -1.393 -0.031 -2.833; C 1.773 -0.286 0.703; H 2.300 0.662 0.836; H 1.737 -0.785 1.675; H 2.371 -0.908 0.033"}}, {"species": "CH3C(O)CHCO", "spin_in_ωB97M-V": "singlet", "in_PBE0-D3(BJ)": {"bond_lengths_Å": {"C–H": [1.08, 1.09], "C–C": [1.32, 1.47, 1.51], "C–O": [1.15, 1.21]}, "atoms_Å": "C 0.000 0.000 0.000; H -0.542 -0.841 -0.424; H 0.526 0.530 -0.798; H 0.750 -0.366 0.705; C -0.971 0.925 0.684; O -2.165 0.742 0.661; C -0.413 2.088 1.390; H -1.083 2.780 1.883; C 0.881 2.327 1.450; O 2.015 2.519 1.491"}}], "relaxed_again_in_plane_waves": {"method": "From the same search, relaxed in rev-vdW-DF2 with the spin held, and with vibrations by finite differences. Its entropy is harmonic, at 1 bar, with softer modes raised to 50 cm⁻¹.", "species": [{"species": "Zn(C2H5)(acac)", "in_rev-vdW-DF2": {"spin": "singlet", "entropy_at_298_K_J_per_mol_K": 495, "wavenumbers_cm⁻¹_(imaginary_as_negative)": "13 36 59 77 86 119 145 152 200 230 235 243 260 402 432 531 546 552 620 649 657 778 919 925 926 944 999 1004 1005 1009 1018 1173 1184 1220 1255 1345 1346 1366 1392 1412 1420 1421 1428 1444 1450 1455 1521 1562 2920 2936 2955 2955 2967 2977 3001 3012 3013 3050 3051 3109"}}]}, "run_times": ["search over shapes, conformers and spins, with the learned potential OrbMol-v2, 9 runs (6 to 22 atoms): 13 to 134 s each on 4 vCPUs (AMD EPYC, Intel Xeon).", "rev-vdW-DF2 relaxations and vibrations in plane waves, in the DFT code (22 atoms): 2,711 s on 8 vCPUs (AMD EPYC).", "single points in four functionals in plane waves, in the DFT code, in which at least one calculation stopped for want of memory, 3 runs (22 atoms): 93 to 111 s each on 8 vCPUs (AMD EPYC).", "single points in four functionals in plane waves, in the DFT code, 3 runs (22 atoms): 111 to 152 s each on 16 vCPUs (AMD EPYC).", "PBE0-D3(BJ) relaxations and vibrations, in the DFT code, 3 runs (15 to 22 atoms): 157 to 292 s each on 8 vCPUs (AMD EPYC).", "single points in four functionals, with PBE0's charges and bond orders, in the DFT code, 5 runs (15 to 22 atoms): 115 to 197 s each on 8 vCPUs (AMD EPYC).", "survey of the ways to fall apart, with the learned potential OrbMol-v2 (22 atoms): 74 s on 4 vCPUs (Intel Xeon).", "CCSD(T) in a triple-zeta basis, and MP2 in a quadruple-zeta one, in the DFT code, 2 runs (22 atoms): 28 to 30 s each on one H200.", "CCSD(T) in a triple-zeta basis, and MP2 in a quadruple-zeta one, in the DFT code, in which at least one calculation stopped for want of memory (15 atoms): 74 s on 16 vCPUs (AMD EPYC).", "CCSD(T) in a triple-zeta basis, and MP2 in a quadruple-zeta one, in the DFT code (15 atoms): 1,163 s on 32 vCPUs (AMD EPYC).", "single points in four functionals in plane waves, in the DFT code, 9 runs (6 to 22 atoms): 59 to 239 s each on 8 vCPUs (AMD EPYC).", "PBE0-D3(BJ) relaxations and vibrations, in the DFT code, 6 runs (6 to 14 atoms): 13 to 124 s each on 4 vCPUs (AMD EPYC).", "single points in four functionals, with PBE0's charges and bond orders, in the DFT code, 6 runs (6 to 14 atoms): 10 to 92 s each on 4 vCPUs (AMD EPYC).", "CCSD(T) in a triple-zeta basis, and MP2 in a quadruple-zeta one, in the DFT code, 2 runs (6 to 7 atoms): 8 to 9 s each on 4 vCPUs (AMD EPYC).", "CCSD(T) in a triple-zeta basis, and MP2 in a quadruple-zeta one, in the DFT code, 2 runs (8 to 10 atoms): 28 to 75 s each on 8 vCPUs (AMD EPYC).", "CCSD(T) in a triple-zeta basis, and MP2 in a quadruple-zeta one, in the DFT code, 3 runs (12 to 16 atoms): 57 to 422 s each on 16 vCPUs (AMD EPYC).", "search for a saddle point, with the learned potential OrbMol-v2, 5 runs (22 atoms): 415 to 816 s each on 4 vCPUs (AMD EPYC).", "PBE0-D3(BJ) saddle search and vibrations, in the DFT code, 2 runs (22 atoms): 205 to 660 s each on 8 vCPUs (AMD EPYC).", "CCSD(T) in a triple-zeta basis, and MP2 in a quadruple-zeta one, in the DFT code (22 atoms): 31 s on one H100."]}